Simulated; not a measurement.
{"material": "amorphous Co₇₇Ta₁₅Cr₈", "nominal_atomic_percent": {"Co": 77.0, "Cr": 8.0, "Ta": 15.0}, "how_its_cells_were_made": "The learned potential PET-OMat-S 1.0 cooled 4 melts of about 100 atoms (starting temperature 1800 to 2000 K) at 14 to 47 K/ps, with its pressure corrected to DFT's, to 45% of their starting temperature, and then to 300 K in a few ps. VASP, in r²SCAN at one k-point, with collinear spin from a ferromagnetic start, then relaxed each glass's atoms and volume at 0 K. So fast a quench leaves more disorder than a real glass has, and the composition may really crystallise or unmix.", "cell": "Number 3 of 4. One cell's values scatter about the glass's.", "atoms_in_the_cell": {"Co": 77, "Cr": 8, "Ta": 15}, "structure": {"method": "A learned potential's quench, relaxed in r²SCAN by VASP.", "cubic_cell_side_angstrom": 10.654, "positions_angstrom": {"Co": [[7.36, 0.75, 3.2], [1.94, 9.63, 6.73], [9.64, 3.37, 5.38], [3.51, 6.06, 8.53], [5.49, 1.61, 7.67], [10.5, 5.49, 6.17], [0.71, 8.39, 2.86], [7.64, 4.55, 10.23], [8.18, 6.51, 1.27], [9.03, 8.44, 2.18], [7.35, 2.89, 4.49], [6.67, 5.0, 1.89], [5.27, 6.95, 2.22], [9.27, 4.19, 1.3], [3.58, 1.04, 6.5], [3.76, 10.43, 8.51], [7.74, 5.23, 5.71], [4.63, 0.32, 2.97], [5.99, 1.08, 1.05], [5.77, 5.9, 10.37], [2.21, 3.75, 2.69], [9.87, 0.19, 2.83], [7.41, 2.8, 6.76], [3.63, 8.68, 2.59], [0.76, 10.09, 4.55], [10.58, 1.14, 9.78], [10.04, 8.09, 0.11], [0.69, 2.21, 1.28], [2.39, 8.12, 4.59], [2.18, 0.54, 10.53], [9.28, 2.46, 3.12], [9.71, 5.76, 10.2], [9.0, 10.08, 9.11], [7.57, 8.73, 7.6], [0.04, 4.36, 3.16], [10.57, 6.38, 1.73], [2.46, 5.59, 6.31], [1.41, 3.73, 5.15], [1.45, 6.8, 10.21], [10.01, 3.34, 9.89], [5.58, 3.44, 0.46], [5.05, 8.85, 4.48], [5.22, 3.06, 5.75], [1.73, 2.81, 9.73], [6.12, 8.27, 0.52], [3.87, 7.2, 0.24], [10.6, 10.2, 0.82], [8.63, 7.35, 6.01], [7.31, 9.59, 5.16], [4.18, 6.63, 4.36], [1.92, 8.72, 0.75], [0.68, 3.34, 7.34], [3.01, 8.37, 9.06], [5.75, 0.84, 5.03], [9.72, 6.59, 3.94], [5.92, 4.94, 4.17], [1.82, 1.09, 8.19], [7.4, 2.87, 1.84], [9.3, 9.06, 4.28], [4.35, 4.81, 2.09], [7.23, 6.25, 8.01], [0.37, 7.75, 5.54], [0.97, 4.54, 0.65], [6.25, 10.33, 9.29], [3.58, 4.38, 4.51], [9.13, 0.93, 5.07], [3.77, 7.88, 6.58], [0.79, 1.93, 3.67], [9.03, 1.65, 0.86], [1.4, 5.92, 4.24], [3.24, 10.26, 4.76], [3.19, 2.0, 4.36], [6.24, 7.52, 6.09], [8.36, 4.73, 3.47], [6.36, 9.36, 2.61], [1.57, 7.37, 7.53], [5.69, 4.05, 8.63]], "Cr": [[4.36, 1.84, 9.69], [3.48, 2.11, 1.38], [1.12, 1.31, 5.93], [1.06, 5.13, 8.65], [5.28, 2.72, 3.11], [7.52, 0.41, 7.19], [5.35, 9.84, 6.77], [7.81, 7.74, 9.85]], "Ta": [[2.02, 0.08, 2.39], [5.04, 5.5, 6.63], [9.85, 7.27, 8.22], [7.21, 7.2, 3.79], [9.91, 9.73, 6.66], [7.88, 10.1, 0.69], [4.3, 9.92, 0.4], [5.37, 7.88, 8.72], [9.64, 1.72, 7.59], [8.89, 4.47, 7.94], [3.2, 3.34, 7.51], [0.88, 9.49, 9.11], [7.33, 2.07, 9.52], [3.41, 4.52, 10.37], [2.45, 6.39, 2.1]]}}, "density": {"method": "The volume that VASP's r²SCAN gave after the learned potential's quench.", "known_error": "Against 31 measured amorphous metals it was 3% high on average, and its root-mean-square error in a change was 9%.", "g_per_cm3": 10.5}}